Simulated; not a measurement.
{"formula": "SrZn2As2", "space_group": "P-3m1", "property": "point defect", "of": {"defect": "Zn on As's site"}, "method": {"name": "r²SCAN supercell at one k-point, searched from several starting structures in PBEsol, corrected for its size, and set against HSE06's band edges", "program": "VASP 6.6.1, with our DFT code for the band edges and the permittivity, and pydefect 0.10.1 for the correction", "known_error": "This sort of defect wasn't checked systematically, but donors' levels deeper than 0.1 eV were 0.4 eV from measured ones on average, and anion vacancies' 0.6 eV; formation energies were 0.5 eV off for Schottky and Frenkel pairs, nearly all in halides, and a like calculation of neutral oxygen vacancies was 0.8 eV off."}, "notes": ["Charges from +3 to −3 were calculated, in a supercell of 50 atoms whose images lie 10.3 Å apart. There, at one mean-value k-point, away from Γ, VASP relaxed 24 defect structures with PBEsol, and then, with r²SCAN, the best at each charge that the defect held. A relaxation stops, often at its first step in the second functional, once it is predicted to gain under 4 meV more in the first or 8 meV in the second, and that gain is counted. One that runs out of steps may have up to 50 meV left. The size correction (after Kumagai and Oba) uses a static permittivity of 17 to 20 by axis."], "caution": "The crystal's structure or ground state is in some doubt; see the notes after the results.", "values": {"host_band_gap_eV": 1.14, "stable_charges": [2, 1, 0, -1, -2], "transition_levels": [{"charges": "+2/+1", "above_valence_band_eV": 0.03, "below_conduction_band_eV": 1.12}, {"charges": "+1/0", "above_valence_band_eV": 0.39, "below_conduction_band_eV": 0.76}, {"charges": "0/-1", "above_valence_band_eV": 0.6, "below_conduction_band_eV": 0.54}, {"charges": "-1/-2", "above_valence_band_eV": 0.97, "below_conduction_band_eV": 0.18}], "formation_energy_with_fermi_level_at_valence_band_top_eV": {"+3": 2.07, "+2": 1.86, "+1": 1.89, "0": 2.28, "-1": 2.88, "-2": 3.85, "-3": 5.19}, "formation_energy_with_fermi_level_in_mid_gap_eV": 2.28, "growth_for_these_energies": {"favours_the_defect": "most", "chemical_potentials_from_elements_at_0_K_eV": {"Zn": -0.1, "As": -1.05}, "in_equilibrium_with": ["solid Sr₄Zn₅₁ from the Materials Project", "solid Sr₂ZnAs₂ (structure by analogy)"]}, "opposite_growth": {"chemical_potentials_from_elements_at_0_K_eV": {"Zn": -0.59, "As": -0.04}, "in_equilibrium_with": ["solid SrAs₃ from the Materials Project", "solid ZnAs₂ from the Materials Project"], "adds_to_formation_energy_eV": 1.51}, "unpaired_electrons": {"+2": 1, "+1": null, "0": null, "-1": null, "-2": 1}, "capture_of_a_carrier": {"charge_before": -1, "captures": "hole", "zero_phonon_line_eV": 0.6, "relaxation_energy_eV": 0.26, "mean_phonon_energy_meV": 16, "huang_rhys_factor": 15.7, "classical_barrier_to_nonradiative_capture_eV": 0.11, "emission_peak_if_radiative_eV": 0.34, "emission_width_at_300_K_eV": 0.28}}, "structure": {"cell": {"a": 4.214, "c": 7.271}, "sites": [["Sr", "1a", 0, 0, 0], ["Zn", "2d", "1/3", "2/3", 0.3713], ["As", "2d", "1/3", "2/3", 0.7278]], "relaxed_in": "r²SCAN", "starting_structure": "a calculated one from the Materials Project"}, "ground_state": {"method": "r²SCAN", "program": "our DFT code", "energy_above_hull_meV_per_atom": 0, "magnetic_order": "none"}, "notes_on_the_results": {"notes": ["Aligned by the mean electrostatic potential, HSE06's valence-band top lies 0.19 eV below r²SCAN's, and its conduction-band bottom 0.24 eV above r²SCAN's, whose gap is 0.71 eV with the supercell's settings. Unless it is said below, a deep level stays put while those edges move, so its depth changes by that edge's shift.", "At a charge of −2, with one unpaired electron and 40% of the atoms' spin on two Zn, it has 4 Zn at 2.40 to 2.51 Å and 3 Sr at 3.03 to 3.13 Å, where As had 4 Zn at 2.54 to 2.59 Å and 3 Sr at 3.14 Å. At a charge of −1, it has 4 Zn at 2.43 to 2.52 Å and 3 Sr at 3.16 to 3.24 Å, where As had 4 Zn at 2.54 to 2.59 Å and 3 Sr at 3.14 Å. At a charge of 0, with one unpaired electron and 51% of the atoms' spin on three Zn and one As, it has 4 Zn at 2.47 to 2.54 Å and 3 Sr at 3.22 to 3.35 Å, where As had 4 Zn at 2.54 to 2.59 Å and 3 Sr at 3.14 Å. At a charge of +1, it has 4 Zn at 2.46 to 2.74 Å and 3 Sr at 3.28 to 3.44 Å, where As had 4 Zn at 2.54 to 2.59 Å and 3 Sr at 3.14 Å, and lies 0.3 Å off the site. At a charge of +2, with one unpaired electron and 55% of the atoms' spin on three Zn and one As, it has 4 Zn at 2.58 to 2.79 Å and 3 Sr at 3.35 to 3.47 Å, where As had 4 Zn at 2.54 to 2.59 Å and 3 Sr at 3.14 Å, and lies 0.3 Å off the site.", "At a charge of −1 the defect can capture a hole from the valence-band top, which frees 0.60 eV. The atoms then move, by 4.5 amu^½ Å in mass-weighted distance, and give 0.26 eV to phonons, so the emission peaks at 0.34 eV. Of that relaxation, 0.06 eV is the correction for the cell's size, mostly for the ions' polarisation beyond it. The motion and its forces are only those within the cell. By the forces that set off that motion, the phonons' mean energy is 16 meV, and so the Huang–Rhys factor is 16. That makes the band 0.15 eV wide at half its height in the cold, and 0.28 eV at 300 K. The two states' parabolas cross 0.11 eV up, which is the classical barrier to capture without light. Any error in HSE06's gap passes into these energies. Stiff modes rule the phonons' mean energy, so the Huang–Rhys factor is a lower bound. In our tests in GaN, this method's emission peaks were 0.15 to 0.9 eV too low.", "The spin isn't settled, since with two unpaired electrons the charge of +1 lies only about 0.07 eV higher than with none; and with three unpaired electrons the charge of 0 lies only about 0.09 eV higher than with one; and with two unpaired electrons the charge of −1 lies only about 0.07 eV higher than with none. That near the valence-band top, and at so high a charge, (+2/+1) may not lie in the gap at all, given the error of the correction for the cell's size. That near the conduction-band bottom, and at so high a charge, (−1/−2) may not lie in the gap at all, given the error of the correction for the cell's size.", "At a charge of +3 and −3, where it isn't stable, the last carriers may be the band's own, which only so small a cell holds near the defect. The level (+2/+1) lies inside r²SCAN's own valence band, and would leave the gap if it moved with that edge to HSE06's. The level (−1/−2) lies inside r²SCAN's own conduction band, and would leave the gap if it moved with that edge to HSE06's. The charge 0 is stable by only 0.11 eV, which is within this method's error, so it may not be stable at all. Each charge's spin was chosen at a k-point that splits degenerate levels, and in PBEsol unless another came close there, so a higher one may be the true one. Only the nearest neighbours are listed, so longer bonds may be left out.", "The remaining notes are on the crystal's structure and ground state.", "Learned potentials relaxed some other structures of this formula and put them higher, and DFT didn't calculate them, so one may still be lower.", "At its size, the gap in r²SCAN is typically 20 to 40% too narrow, by our tests, and can be under half the real one."]}, "run_times": {"this_property": ["Our DFT code, r²SCAN single point (5 atoms, 144 k-points): 5 s on 4 vCPUs (Intel Xeon 6975P-C).", "Our DFT code, HSE06 single point with band energies (5 atoms, 196 k-points, bands at 2 k-points): 94 s on 16 vCPUs (AMD EPYC 7R43).", "Our DFT code, r²SCAN single point with band energies (5 atoms, 196 k-points, bands at 4 k-points): 3 s on 4 vCPUs (Intel Xeon 6975P-C).", "Our DFT code, r²SCAN DFPT Γ-point phonons, permittivity and Born charges with their ground state (5 atoms, 375 k-points, further k-points of its own for the field's response): 43 s on 16 vCPUs (AMD EPYC).", "pydefect, finite-size charge corrections, 29 runs: 2 to 4 s each on 4 vCPUs, summing to 70 s.", "Its runs, timed or not, include those on the perfect crystal, and any on an element, but not those behind its hull of competing phases."]}}